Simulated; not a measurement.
{"film": "amorphous In–Ga oxide (In:Ga = 1:2)", "defect": "one Cl in place of an O", "series": "Cl atoms in place of O in amorphous In–Ga oxide (In:Ga = 1:2), from site to site", "method": "Plane-wave PAW DFT in our DFT code, at the one k-point (¼, ¼, ¼) and at the film's own fixed lattice. r²SCAN found the structures, with the middle of a smooth cutoff at 330 eV in the searches and then at 540 eV. HSE06, DD-PBE0 and HISS are single points at those structures, at 510 eV. DD-PBE0 has 1/ε∞ = 0.284 of exact exchange, by the film's calculated ε∞, and HISS is a double range-separated hybrid. An even number of electrons was relaxed without spin, and then tested for a lower magnetic state in r²SCAN, but not in the hybrids. \"HSE06, relaxed\" is no single point, but has each structure converged again in HSE06. At each charge DFT relaxed starting structures about the site. Where a first round of those gave a form of the wanted sort, with an even number of electrons, a learned potential proposed more. The lowest form of that sort was taken, which needn't be the lowest in the cell. Where hops were searched, it then settled, step by step, into any lower minimum that it reaches with its charge kept, either over less than 0.2 eV or, if that minimum is no hop away, by a way no higher than its lowest hop. The film wasn't annealed about it. At +1 it's the ion Cl⁻ at the chosen O's site, or within 2.5 Å of it. At −1, r²SCAN searched for a form that traps two further electrons on metals, of which one lies within 4.2 Å of that site or of the ion. Where there is none, or the level (+1/−1) lies over the conduction edge, it's a shallow donor as far as this search shows, and any such trap is at most metastable. Its starts had the ion at or beside its site, so that form and level are for an ion that has had no time to diffuse away. Parting into a neutral vacancy and a distant ion is often lower, and is estimated apart, where both were calculated. That adds the vacancy's formation energy to that of the added ion that is its cell's lowest in r²SCAN, with no interaction or barrier. Charge 0 wasn't searched, since all three traps of one electron that we tested gave it to the band in a larger cell. A formation energy has the Fermi level at the same method's conduction edge, counts Cl from ½Cl₂ and O from ½O₂ at rest, and has Kumagai and Oba's correction for a charge's images. A level (q/q′) is the Fermi level at which those charges' lowest forms tie. Unless they say otherwise, levels are counted from the same method's conduction edge in the perfect cell, with its atoms at rest, so a positive one is in the band. The valence edge is that cell's highest filled level, and a level under it means that the holes would rather be in the band. Two charges' forms may lie at different places, and what is calculated from both then includes the energy of that move. The edges are from a 2×2×2 mesh through Γ. Electrons that spread over more than a quarter of the atoms are the band's, and give no value. Atoms' charges and spins, lengths and harmonic wavenumbers are r²SCAN's, the last with all but the defect's own atoms held. A free energy adds the ideal gases, those atoms' modes and an O₂'s spin states, less the chosen O's three modes for each O of the film that those atoms include or replace, and no other change in the film's vibrations or edges. To see whether the glass itself had relaxed, each of r²SCAN's forms was undone and relaxed, which can miss a gain. A form one hop away wasn't, and may include one. It's the end of a hop that was recorded, and others may end lower. In, Ga and Zn count as bonded to O, F or N within 2.65, 2.35 and 2.5 Å, and to Cl within 0.35 more. Two anions are bonded within 2.1 Å, or 2.3 with Cl. A metal's count of O leaves out an added O₂. Its bond to O is broken or made if it passes that length by 0.15 Å on both sides. Coordinates are in Å from the middle of the defect's anions, or from the O that has most of a lone hole, as are a form's distances to the chosen site and to other forms. The film's change leaves out any atom that is added or taken out, with its bonds.", "film's_making": "The film is modelled by 8 cubic, periodic and stoichiometric cells of 180 atoms, with no surface and no hydrogen of their own. A learned potential cooled each from a melt, at 10 K/ps from 1,900 to 700 K, at no pressure. r²SCAN relaxed the cells to zero pressure, though a cube keeps a shear stress of about 1 GPa, and aged them: it put a vacancy (neutral, and +2) or a proton at each O, or a hydride beside each metal atom, relaxed, undid that and relaxed again, and kept any form that was over 0.04 eV lower with no O–O or metal–metal bond. A wider search can still find lower ones. A sputtered or ALD film isn't made so, and its structure may differ.", "known_errors": "At 30 sites of ten such defects in three compositions, r²SCAN's search was repeated with up to twice the starts and other random shakes. Of their 55 forms, 51 kept their energy within 0.05 eV. The other four differed by 0.3 to 0.5 eV (20 to 35% of r²SCAN's mean gap), two each way, so a search can miss a lower form. The two that fell were among the five traps beside F or Cl, so the level (+1/−1) may well be too high, there by 0.15 eV. In cells four times as large, relaxed again in r²SCAN at the lower cutoff and with no new search, 55 formation energies moved by 0.13 eV, and 39 levels by 0.12 (root mean squares; both about 9% of that gap). Those of charged added O, of two holes and of two trapped electrons moved by up to 0.5. At the same structures, 16 r²SCAN levels differed in VASP by 0.04 eV, and 47 formation energies by 0.08 (root mean squares; 3 and 6% of that gap). At 15 sites this defect's formation energy at +1 was higher there, by 0.13 eV (9%) on average, for a reason that we haven't traced. From each method's conduction edge, 27 two-electron levels of added O, and of N, F or Cl in an O's place, lay on average 0.60 eV higher in r²SCAN than in the RPA with G₀W₀'s edge, and 0.42 higher in HSE06 (20 and 14% of G₀W₀'s gap). DD-PBE0's and HISS's differed from the RPA's by 2 and 4% of it (root mean squares).", "lab_check": "No energy or level of this defect in an amorphous film was compared with a measurement, so those and their trends with composition are unchecked. In crystals, the enthalpies of making ZnCl₂, GaCl₃ and InCl₃ from their metals' oxides and Cl₂, with O₂ given off, were compared with measured ones, at 298 K and with r²SCAN's harmonic modes. HSE06's were 0.06 eV off for each Cl (a root mean square; 25% of these small enthalpies), within our bar of 0.2 eV, r²SCAN's 28%, DD-PBE0's 24% and HISS's 9%. HSE06's changes between metals were off by 12% of the measured changes, within our bar of 50%. None has dispersion, which would lower these open crystals, so errors may cancel there. HSE06's gap of amorphous InGaZnO₄ is 21% under measured ones, and DD-PBE0's and HISS's are 8 to 9% over.", "cell": {"atoms": "In24 Ga48 O108", "side_Å": 13.18, "film's_density_g/cm³": 5.82}, "site": "cell 8, site 95 (In2Ga), an O that was chosen at random, apart from its cell's others", "that_O_in_the_perfect_film": {"its_metals_(and_how_many_O_each_has)": "Ga at 1.82 Å (5 O), In at 2.10 Å (5 O), In at 2.21 Å (5 O)", "Bader_charge_e": -1.3, "electron's_potential_energy_over_the_mean_at_O_eV": 0.07, "atoms_within_3.5_Å_of_it_xyz": "O 0.00 0.00 0.00; Ga -0.27 0.77 -1.63; In -1.78 -0.38 1.05; In 1.77 -1.26 0.37; O -0.50 -1.14 -2.50; O 2.35 -0.90 -1.63; O -1.89 -2.34 0.19; O -0.49 2.82 -0.98; O 2.62 0.25 1.54; O 0.76 -2.32 1.84; Ga 1.99 2.00 1.28; O 2.22 2.15 -0.50; O -1.13 -0.30 3.02; O -2.20 1.70 1.68; O 1.04 1.34 -2.80; Ga -1.69 -2.30 -1.63; O -3.38 0.28 -0.11; O -1.80 1.35 -2.62; O 0.51 2.85 1.95"}, "cell's_gap_eV": {"r²SCAN": 1.74, "HSE06": 2.8, "DD-PBE0": 3.84, "HISS": 3.78, "HSE06, relaxed": 2.84}, "calculated_static_permittivity_in_the_correction": 12.8, "charges": [{"charge": "+1", "starting_structures": "23", "it_is": "a chloride ion", "its_anions": [{"atom": "Cl", "its_metals_(and_how_many_O_each_has)": "Ga at 2.20 Å (4 O), In at 2.81 Å (4 O)", "Bader_charge_e": -0.62}], "from_the_chosen_site_Å": 0.3, "film's_change": {"furthest_move": "In by 1.18 Å", "move_over_0.5_Å": "4 In and 2 O", "bonds_broken": "2 In–O and 1 Ga–O", "bonds_made": "3 In–O and 1 Ga–O"}, "atoms_within_3.5_Å_xyz": "Cl 0.00 0.00 0.00; Ga -0.28 0.84 -2.01; In 2.23 -1.72 0.01; Ga 2.07 1.78 0.98; O -1.16 -0.48 2.67; O -1.76 -2.44 -0.01; O 2.82 0.04 1.10; O -0.48 -1.03 -2.83; In -2.68 -0.90 1.20; O -0.41 2.78 -1.29; O 1.08 -2.50 1.55; O -2.20 1.74 1.51; O 2.30 2.07 -0.79; O 2.44 -0.98 -1.92; O 0.64 2.70 1.70; O -3.22 0.35 -0.36; Ga -1.49 -2.31 -1.83; Ga 0.20 -1.65 2.99", "its_own_atoms'_wavenumbers_cm⁻¹": [320, 192, 174], "formation_energy_eV": {"r²SCAN": 1.17, "HSE06": 1.44, "DD-PBE0": 1.84, "HISS": 1.84, "HSE06, relaxed": 1.49}, "of_which_the_images'_correction_in_r²SCAN_eV": 0.08, "to_add_for_a_free_energy_eV": {"against": "1 bar of Cl₂ and 0.2 bar of O₂"}}, {"charge": "−1", "starting_structures": "47, of which 33 shared their charge with a band, or had no bond to hold it", "it_is": "a chloride ion, with two electrons trapped near it", "its_anions": [{"atom": "Cl", "its_metals_(and_how_many_O_each_has)": "Ga at 2.19 Å (4 O), In at 2.93 Å (3 O), In at 2.96 Å (5 O)", "Bader_charge_e": -0.62}], "trapped_electrons": {"of_the_highest_filled_level": "In with 3 O has 23% (and gains 0.64 e), In with 4 O has 20% (and gains 0.49 e)", "closest_of_those_metals": "In–In at 2.94 Å, against 3.86 in the perfect film"}, "from_the_chosen_site_Å": 0.4, "film's_change": {"furthest_move": "O by 2.17 Å", "move_over_0.5_Å": "6 O and 4 In", "bonds_broken": "5 In–O and 1 Ga–O", "bonds_made": "5 In–O and 2 Ga–O"}, "atoms_within_3.5_Å_xyz": "Cl 0.00 0.00 0.00; Ga -0.26 0.70 -2.06; Ga 2.06 1.60 0.94; O -1.00 -0.51 2.59; In 2.06 -2.08 0.17; In -2.54 -0.98 1.15; O 2.75 -0.16 1.15; O -1.69 -2.52 -0.11; O -0.41 -1.16 -2.80; O -0.36 2.73 -1.35; O -2.17 1.67 1.50; O 2.38 1.96 -0.81; O 2.43 -1.11 -1.75; O 0.69 2.66 1.64; O -3.18 0.25 -0.39; Ga -1.51 -2.42 -1.93", "its_own_atoms'_wavenumbers_cm⁻¹": [325, 197, 177], "trapped_electrons'_Kohn–Sham_level_from_the_conduction_edge_eV": {"r²SCAN": -0.88, "HSE06": -1.52, "DD-PBE0": -2.43, "HISS": -2.04, "HSE06, relaxed": -1.59}, "formation_energy_eV": {"r²SCAN": 2.64, "HSE06": 2.54, "DD-PBE0": 2.1, "HISS": 2.43, "HSE06, relaxed": 2.51}, "of_which_the_images'_correction_in_r²SCAN_eV": 0.1, "to_add_for_a_free_energy_eV": {"against": "1 bar of Cl₂ and 0.2 bar of O₂"}}], "between_the_charges'_forms_in_r²SCAN_Å": {"+1 and −1": 0.1}, "levels_from_the_conduction_edge_eV": {"(+1/−1)": {"r²SCAN": 0.74, "HSE06": 0.55, "DD-PBE0": 0.13, "HISS": 0.29, "HSE06, relaxed": 0.51}}, "stablest_of_these_charges_at_the_conduction_edge,_before_any_hop": {"r²SCAN": "+1", "HSE06": "+1", "DD-PBE0": "+1", "HISS": "+1", "HSE06, relaxed": "+1"}, "those_methods_agree_on_it": true, "formation_energy_of_this_site's_bare_vacancy,_before_any_settling_elsewhere,_by_charge_eV": {"+2": {"r²SCAN": 3.9, "HSE06": 4.04, "DD-PBE0": 4.94, "HISS": 5.02, "HSE06, relaxed": 4.12}, "0": {"r²SCAN": 3.7, "HSE06": 3.4, "DD-PBE0": 3.44, "HISS": 3.7, "HSE06, relaxed": 3.4}}, "energy_of_filling_it_from_½Cl₂,_with_electrons_at_the_conduction_edge_eV": {"from charge 0 to +1": {"r²SCAN": -2.53, "HSE06": -1.96, "DD-PBE0": -1.6, "HISS": -1.86, "HSE06, relaxed": -1.92}, "from charge +2 to +1": {"r²SCAN": -2.73, "HSE06": -2.6, "DD-PBE0": -3.1, "HISS": -3.18, "HSE06, relaxed": -2.64}}, "if_it_parts_into_that_vacancy_and_a_distant_ion": {"added_ions_compared_in_this_cell": 1, "formation_energy_of_the_lowest_at_−1_eV": {"r²SCAN": -0.69, "HSE06": -0.52, "DD-PBE0": -0.99, "HISS": -0.93, "HSE06, relaxed": -0.57}, "its_sum_with_the_neutral_vacancy's_eV": {"r²SCAN": 3.01, "HSE06": 2.88, "DD-PBE0": 2.44, "HISS": 2.77, "HSE06, relaxed": 2.84}, "that_sum_over_the_searched_form_at_−1_eV": {"r²SCAN": 0.36, "HSE06": 0.34, "DD-PBE0": 0.34, "HISS": 0.35, "HSE06, relaxed": 0.33}, "level_(+1/−1)_with_that_sum,_from_the_conduction_edge_eV": {"r²SCAN": 0.92, "HSE06": 0.72, "DD-PBE0": 0.3, "HISS": 0.47, "HSE06, relaxed": 0.67}}, "notes": ["At charge −1, the film doesn't go back once the defect is undone, but in r²SCAN stays 0.33 eV over where it began.", "In r²SCAN, HSE06, DD-PBE0, HISS and relaxed HSE06 it's a shallow donor here, unless the ion can leave its site behind, and this form at −1 is at most metastable."], "note_on_the_runs": "A run of rough relaxations has up to four, with the time of all and the steps of the longest.", "run_times": ["rough r²SCAN relaxations of a search, in our DFT code, 35 runs (180 atoms): 137 to 2,469 s each on 4 vCPUs (AMD EPYC, Intel Xeon).", "relaxations with a learned potential, and not DFT (180 atoms): 8 s on one shared H100.", "r²SCAN relaxation and single point, in our DFT code, 4 runs (180 atoms): 216 to 433 s each on 8 vCPUs (AMD EPYC, Intel Xeon).", "single points in HSE06, DD-PBE0, HISS, with the search for lower states, in our DFT code, 2 runs (180 atoms): 44 to 75 s each on one H100.", "HSE06 relaxation and single point, in our DFT code, 2 runs (180 atoms): 25 to 39 s each on one H100.", "r²SCAN force constants by finite differences, in our DFT code, 3 runs (180 atoms): 242 to 354 s each on 8 vCPUs (AMD EPYC, Intel Xeon).", "the molecule Cl₂ in each method, with its modes, in our DFT code (2 atoms): 572 s on 8 vCPUs (Intel Xeon).", "the molecule O₂ in each method, in our DFT code (2 atoms): 44 s on one H200.", "rough r²SCAN relaxations of a search, in our DFT code (180 atoms): 70 s on 8 vCPUs (AMD EPYC).", "single points in HSE06, DD-PBE0, HISS, with the search for lower states, in our DFT code (180 atoms): 38 s on one H200.", "HSE06 relaxation and single point, in our DFT code (180 atoms): 19 s on one H200.", "single points in r²SCAN, HSE06, DD-PBE0, HISS, with the search for lower states, in our DFT code (180 atoms): 131 s on one H200.", "single points in HSE06, with the search for lower states, in our DFT code (180 atoms): 2,797 s on 32 vCPUs (Intel Xeon)."]}